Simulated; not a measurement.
{"material": "amorphous SiO₂/largely crystalline HfO₂ with an oxide layer of 75% Ge and 25% Ce", "family": "dipole layers between amorphous silica and largely crystalline hafnia", "design": {"dopant": "Ge", "codopant": "Ce", "share": 25}, "added_cations_1e14_per_cm2": {"Ce": 1.81, "Ge": 5.44}, "method": "Learned potentials made this structure. NEP89 quenched the two films, and PET-MAD relaxed them, and then, with every mass set to 25 u, melted the middle of the stack at 5000 K, held it at 3200 K for 4.5 ps, cooled it to 1400 K in 9 ps and then to 100 K, and relaxed it. r²SCAN at 500 eV (PAW, Γ point, dipole correction) then relaxed it for up to 12 steps, towards 0.12 eV/Å. Atoms tagged 0 stayed where the potentials put them, and those tagged 2 moved as one body. The undoped stacks' and crystalline oxides' values were calculated beforehand in the DFT code, with the same PAW files. A threshold shift is the vacuum step of a blank, which is the same stack with a layer of HfO₂, less this stack's.", "check_against_measurements": "This method missed its check: for six elements, differences between mean shifts were 0.32 V off, where 0.25 was allowed and predicting no change gives 0.44. That supports a large change's direction, and not its size. The other quantities are unchecked. No measured shift was compared for Ce. No measured shift was compared for Ge.", "limits": "There is no silicon channel, gate metal or fixed charge, and the layer was put at the interface by hand. The potentials have no explicit long-range electrostatics. PET-MAD's energies favour large dipoles more than r²SCAN's do, so it probably exaggerates differences between layers. The slab's free faces can set its gap. The melt's height is fixed by an assumed volume for each oxide, which the added thickness mostly repeats.", "note": "This is one small glass. Its step scatters from glass to glass by 0.6 to 1.2 V, depending on the layer, so only the mean of many is a prediction. A state's shares are as the DFT code divides it among the atoms, and another division would give other shares.", "zero_of_the_shifts": "The blank only adds HfO₂ to HfO₂, which should shift nothing, yet its vacuum step lies 0.26 ± 0.05 V from that of the stack with no layer, for an unknown cause. So the zero of these shifts is unsure by about that much, and those from the blank were mostly more negative than the measured ones.", "threshold_shift_of_all_cells_V": {"mean": -0.281, "standard_error": 0.07, "cells": 121, "mean_from_the_stack_with_no_layer": -0.006}, "r2SCAN": {"vacuum_step_hafnia_less_silica_eV": -2.185, "slab_gap_eV": 1.268, "highest_filled_state_shares": {"O": 0.93, "Si": 0.02, "Hf": 0.0, "Ge": 0.01, "Ce": 0.04}, "lowest_empty_state_shares": {"O": 0.03, "Si": 0.0, "Hf": 0.0, "Ge": 0.0, "Ce": 0.96}, "threshold_shift_V": 1.418, "largest_force_left_eV_per_angstrom": 0.221, "dopants": {"Ce": {"effective_coordination_number": 4.05, "oxygen_bond_angstrom": 2.151, "share_of_its_oxygens_on_Si": 0.3, "share_of_its_oxygens_on_Hf": 0.3}, "Ge": {"effective_coordination_number": 4.07, "oxygen_bond_angstrom": 1.772, "share_of_its_oxygens_on_Si": 0.21, "share_of_its_oxygens_on_Hf": 0.37}}, "Si_O_Si_bridges": 43, "oxygens_on_one_Si": 10, "O_O_bonds": 0}, "structure_from_the_learned_potentials": {"cell_angstrom": [10.5, 10.5, 29.0], "elements": "O Si Si O O Si Si O O Si O O O O O O Si Si O O O O O Si O O O O O Si O O Si Si Si O O O O O Si O Si O O Si O Si O O O O O O Si Si Si O Si O Si O O O O O Si Si Si O O O O O Hf O O O O O Hf O Hf O Hf O O O O Hf O O O O O Hf O Hf Hf O Hf O O Hf Hf O O O O Hf O O Hf O O Hf Hf O Hf Hf O Hf Hf O O O Hf O O O O Hf O Hf O O Hf Hf O O O O O O O O Ge Ge O O Ge Ge O O Ce Ge Ce O O O O O O Ge O O O O", "tags": "100010010110110111110011000011111010011100101100100110011100101100100111222212212121221211222221122221211212112212211212111111212112211222111111111111111111111111111111", "positions_angstrom": [[0.899, 3.869, 10.196], [0.858, 0.258, 6.403], [0.683, 7.931, 6.055], [0.767, 7.976, 7.685], [3.404, 2.015, 12.888], [5.648, 7.048, 6.31], [1.409, 3.101, 6.468], [4.541, 5.65, 12.308], [6.904, 7.275, 5.257], [3.256, 1.067, 11.587], [0.714, 8.275, 11.838], [8.52, 2.298, 7.93], [4.629, 0.43, 10.995], [7.009, 0.104, 11.852], [2.857, 6.079, 7.775], [2.29, 10.347, 12.014], [3.816, 6.625, 11.267], [6.156, 0.246, 10.501], [8.672, 7.844, 11.119], [2.156, 8.883, 9.77], [10.346, 3.455, 6.21], [1.143, 9.414, 5.521], [2.93, 1.992, 15.826], [9.844, 8.931, 11.246], [4.306, 6.373, 5.654], [8.108, 4.556, 6.709], [7.948, 8.412, 7.342], [8.141, 2.042, 5.457], [9.488, 10.172, 12.194], [7.713, 2.648, 9.283], [9.512, 5.346, 11.161], [2.44, 6.066, 10.553], [6.062, 5.64, 12.868], [8.178, 8.204, 5.721], [8.188, 0.273, 12.968], [1.36, 10.481, 7.926], [1.685, 6.778, 5.527], [2.559, 1.822, 10.341], [6.336, 9.55, 9.365], [3.457, 8.045, 11.927], [8.206, 0.493, 6.011], [6.148, 6.028, 7.458], [10.025, 3.828, 11.01], [6.993, 0.261, 7.106], [3.259, 6.55, 15.512], [2.156, 8.868, 11.399], [1.627, 2.932, 8.055], [8.802, 3.104, 6.534], [10.109, 9.434, 9.704], [5.395, 8.51, 7.039], [6.852, 3.969, 8.96], [8.844, 2.92, 10.378], [4.638, 6.521, 9.82], [9.749, 0.4, 6.525], [2.838, 5.842, 6.181], [2.161, 3.138, 9.539], [8.321, 6.323, 10.725], [7.006, 6.015, 11.629], [6.639, 9.308, 7.774], [1.596, 1.596, 5.835], [1.886, 1.882, 17.037], [2.412, 4.269, 5.895], [5.989, 6.701, 14.136], [6.645, 1.57, 9.739], [9.667, 7.594, 5.532], [8.064, 9.692, 5.016], [3.361, 5.661, 9.231], [0.899, 9.18, 8.776], [7.376, 5.182, 8.026], [8.159, 6.135, 9.104], [10.338, 3.154, 12.412], [3.493, 4.055, 9.356], [4.633, 6.528, 22.173], [4.303, 8.278, 23.984], [3.154, 10.028, 23.558], [7.112, 4.778, 23.937], [9.076, 2.894, 18.262], [9.556, 8.281, 23.981], [7.154, 10.032, 21.978], [3.729, 6.415, 18.291], [0.491, 1.279, 22.451], [8.838, 7.627, 16.255], [5.747, 4.778, 22.459], [8.708, 4.56, 20.129], [3.157, 3.028, 23.555], [1.86, 4.784, 23.934], [3.28, 8.469, 19.879], [7.16, 6.522, 21.976], [3.447, 4.86, 20.176], [7.283, 9.878, 19.882], [4.63, 3.028, 22.164], [4.629, 10.031, 22.173], [9.882, 6.532, 22.168], [1.858, 1.279, 23.924], [9.555, 4.784, 23.984], [2.031, 10.203, 19.803], [5.81, 10.074, 18.262], [8.41, 6.529, 23.561], [5.745, 1.281, 22.462], [9.553, 1.274, 23.979], [8.409, 3.03, 23.566], [8.576, 1.03, 19.922], [1.905, 3.032, 21.971], [2.374, 3.077, 19.907], [4.965, 4.878, 18.652], [7.161, 3.029, 21.979], [3.162, 8.776, 17.258], [9.881, 3.033, 22.175], [0.847, 1.384, 20.217], [9.7, 0.868, 18.15], [9.875, 10.029, 22.163], [7.114, 8.278, 23.929], [10.188, 4.567, 18.462], [1.905, 10.026, 21.97], [1.909, 6.528, 21.971], [7.665, 2.862, 19.955], [7.638, 6.329, 19.96], [4.3, 1.283, 23.983], [4.814, 8.188, 18.467], [3.157, 6.528, 23.559], [0.919, 4.8, 20.133], [4.749, 1.332, 18.738], [2.318, 6.602, 19.88], [8.533, 8.196, 20.224], [1.448, 3.198, 18.048], [0.772, 8.185, 20.35], [0.496, 4.783, 22.456], [5.577, 7.974, 16.455], [1.862, 8.281, 23.928], [8.172, 0.919, 16.719], [9.157, 6.332, 18.564], [8.408, 10.028, 23.56], [7.111, 1.283, 23.938], [9.991, 8.142, 18.762], [5.913, 8.397, 20.318], [4.302, 4.774, 23.978], [0.495, 8.282, 22.453], [5.743, 8.28, 22.459], [1.31, 3.587, 14.476], [0.413, 1.398, 16.615], [6.159, 4.633, 20.282], [6.077, 1.258, 20.321], [2.727, 0.851, 18.045], [5.777, 2.136, 15.8], [6.457, 2.767, 18.27], [6.252, 6.565, 18.566], [7.298, 2.395, 16.71], [9.994, 6.477, 15.536], [0.567, 9.87, 18.427], [10.286, 5.021, 16.517], [2.875, 2.909, 14.312], [4.994, 6.565, 15.581], [5.486, 5.04, 16.424], [4.152, 4.064, 14.494], [7.454, 9.189, 16.058], [5.804, 3.764, 15.056], [9.677, 3.49, 14.316], [3.965, 3.133, 18.471], [6.561, 4.231, 13.51], [8.559, 9.555, 18.181], [7.714, 3.789, 15.787], [1.222, 6.881, 18.117], [9.503, 5.695, 14.087], [2.231, 7.464, 16.638], [0.855, 7.62, 15.57], [8.467, 1.667, 13.707], [7.747, 9.693, 14.142], [3.477, 1.244, 20.295]]}, "structure_after_r2SCAN": {"cell_angstrom": [10.5, 10.5, 29.0], "elements": "O Si Si O O Si Si O O Si O O O O O O Si Si O O O O O Si O O O O O Si O O Si Si Si O O O O O Si O Si O O Si O Si O O O O O O Si Si Si O Si O Si O O O O O Si Si Si O O O O O Hf O O O O O Hf O Hf O Hf O O O O Hf O O O O O Hf O Hf Hf O Hf O O Hf Hf O O O O Hf O O Hf O O Hf Hf O Hf Hf O Hf Hf O O O Hf O O O O Hf O Hf O O Hf Hf O O O O O O O O Ge Ge O O Ge Ge O O Ce Ge Ce O O O O O O Ge O O O O", "tags": "100010010110110111110011000011111010011100101100100110011100101100100111222212212121221211222221122221211212112212211212111111212112211222111111111111111111111111111111", "positions_angstrom": [[0.977, 3.826, 10.233], [0.858, 0.258, 6.403], [0.683, 7.931, 6.055], [0.767, 7.976, 7.685], [3.691, 1.763, 12.852], [5.648, 7.048, 6.31], [1.409, 3.101, 6.468], [4.613, 5.502, 12.309], [6.904, 7.275, 5.257], [3.354, 0.941, 11.508], [0.776, 8.182, 11.827], [8.52, 2.298, 7.93], [4.685, 0.308, 10.86], [7.026, 0.024, 11.901], [2.857, 6.079, 7.775], [2.365, 10.249, 11.953], [3.885, 6.502, 11.279], [6.243, 0.182, 10.5], [8.702, 7.775, 11.139], [2.175, 8.814, 9.735], [10.346, 3.455, 6.21], [1.143, 9.414, 5.521], [3.348, 1.485, 15.821], [9.896, 8.835, 11.264], [4.306, 6.373, 5.654], [8.108, 4.556, 6.709], [7.948, 8.412, 7.342], [8.141, 2.042, 5.457], [9.516, 10.017, 12.279], [7.74, 2.663, 9.291], [9.613, 5.337, 11.178], [2.498, 5.982, 10.562], [6.138, 5.424, 12.877], [8.178, 8.204, 5.721], [8.19, 0.053, 13.044], [1.36, 10.481, 7.926], [1.685, 6.778, 5.527], [2.626, 1.795, 10.35], [6.438, 9.5, 9.375], [3.512, 7.934, 11.916], [8.206, 0.493, 6.011], [6.148, 6.028, 7.458], [10.089, 3.81, 11.018], [6.993, 0.261, 7.106], [3.384, 6.236, 15.631], [2.217, 8.759, 11.357], [1.627, 2.932, 8.055], [8.802, 3.104, 6.534], [10.14, 9.42, 9.752], [5.395, 8.51, 7.039], [6.852, 3.969, 8.96], [8.885, 2.969, 10.358], [4.694, 6.44, 9.826], [9.749, 0.4, 6.525], [2.838, 5.842, 6.181], [2.213, 3.1, 9.525], [8.372, 6.252, 10.74], [7.086, 5.893, 11.675], [6.639, 9.308, 7.774], [1.596, 1.596, 5.835], [2.339, 1.318, 17.059], [2.412, 4.269, 5.895], [6.042, 6.41, 14.21], [6.748, 1.535, 9.804], [9.667, 7.594, 5.532], [8.064, 9.692, 5.016], [3.397, 5.623, 9.211], [0.899, 9.18, 8.776], [7.376, 5.182, 8.026], [8.186, 6.091, 9.123], [10.354, 3.061, 12.393], [3.542, 4.014, 9.303], [5.264, 5.86, 22.224], [4.934, 7.61, 24.035], [3.785, 9.36, 23.609], [7.742, 4.11, 23.988], [9.634, 2.305, 18.317], [10.187, 7.613, 24.032], [7.785, 9.363, 22.029], [4.209, 5.791, 18.354], [1.121, 0.61, 22.502], [8.746, 6.949, 16.048], [6.378, 4.109, 22.51], [9.251, 4.0, 20.135], [3.788, 2.36, 23.606], [2.49, 4.115, 23.985], [3.903, 7.722, 20.161], [7.791, 5.854, 22.027], [4.008, 4.173, 20.233], [7.845, 9.275, 19.907], [5.261, 2.36, 22.216], [5.26, 9.363, 22.224], [10.512, 5.864, 22.219], [2.489, 0.61, 23.975], [10.186, 4.115, 24.035], [2.572, 9.473, 19.788], [6.263, 9.412, 18.349], [9.041, 5.86, 23.612], [6.376, 0.612, 22.513], [10.184, 0.606, 24.03], [9.039, 2.361, 23.617], [9.128, 0.401, 19.889], [2.536, 2.364, 22.022], [2.864, 2.33, 19.933], [5.445, 4.226, 18.713], [7.791, 2.361, 22.03], [3.315, 8.23, 17.784], [10.512, 2.364, 22.226], [1.502, 0.729, 20.348], [10.068, 0.272, 18.023], [10.506, 9.36, 22.214], [7.745, 7.61, 23.98], [10.704, 4.025, 18.535], [2.536, 9.357, 22.022], [2.54, 5.86, 22.022], [8.216, 2.274, 19.941], [8.133, 5.764, 19.976], [4.93, 0.615, 24.034], [5.301, 7.525, 18.683], [3.788, 5.859, 23.61], [1.458, 4.108, 20.245], [5.28, 0.698, 18.803], [2.876, 5.882, 19.988], [9.119, 7.627, 20.274], [1.913, 2.62, 18.071], [1.363, 7.564, 20.366], [1.127, 4.114, 22.508], [5.717, 7.5, 16.593], [2.492, 7.612, 23.979], [8.481, 0.397, 16.663], [9.576, 5.794, 18.533], [9.039, 9.36, 23.611], [7.742, 0.614, 23.99], [10.51, 7.559, 18.818], [6.572, 7.692, 20.373], [4.932, 4.106, 24.029], [1.125, 7.614, 22.504], [6.374, 7.611, 22.51], [1.582, 3.0, 14.499], [0.892, 0.772, 16.615], [6.728, 3.976, 20.3], [6.666, 0.646, 20.346], [3.176, 0.327, 18.098], [6.072, 1.724, 15.675], [6.958, 2.171, 18.236], [6.711, 5.933, 18.604], [7.596, 1.876, 16.558], [10.179, 5.976, 15.708], [0.933, 9.359, 18.577], [10.59, 4.478, 16.559], [3.193, 2.479, 14.362], [5.138, 6.117, 15.682], [5.746, 4.608, 16.439], [4.395, 3.711, 14.561], [7.629, 8.644, 16.05], [6.098, 3.413, 15.033], [9.974, 3.103, 14.373], [4.469, 2.479, 18.524], [6.718, 4.016, 13.476], [8.976, 8.901, 18.1], [7.972, 3.394, 15.805], [1.657, 6.011, 18.308], [9.99, 5.323, 14.135], [2.471, 6.957, 16.945], [0.829, 7.285, 16.298], [8.52, 1.395, 13.854], [7.739, 9.412, 14.172], [4.065, 0.494, 20.328]]}, "run_times": ["melt and quench of 2 cells with the learned potential PET-MAD, 64 runs (168 atoms): 2,099 to 6,248 s each on 4 vCPUs (AMD EPYC, Intel Xeon).", "r²SCAN relaxation, 127 runs (168 atoms): 336 to 10,335 s each on 16 vCPUs (AMD EPYC, Intel Xeon).", "HSE06 single point, 4 runs (168 atoms): 605 to 1,280 s each on 16 vCPUs (AMD EPYC, Intel Xeon)."]}